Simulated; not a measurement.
{"formula": "MnNi5Si", "space_group": "P4/mmm", "property": "electric field gradients and quadrupole couplings", "method": {"name": "r²SCAN", "program": "our DFT code", "known_error": "In our tests on 74 crystals, none a known magnet or with a U, 83 quadrupole couplings lay typically 10% from the measured ones, but small ones can be far off, and in four salts with nearly degenerate d orbitals Fe's Mössbauer splittings were mostly 1.6 to 3 times too large."}, "notes": ["The gradients are for atoms at rest. Vzz is the tensor's principal value of largest size. A coupling is the size of eQVzz/h, for the isotope's tabulated quadrupole moment Q (Stone, IAEA, INDC(NDS)-0833, 2021). A site's number counts its element's sites in the structure's order.", "The gradients are those of the magnetic state, whose order, uneven filling of the orbitals or slight distortion can give a site a gradient or an asymmetry that the structure's symmetry forbids. Where it makes a site's atoms differ, the largest is given. An NQR line leaves out the hyperfine field of that order, which would split it.", "The remaining notes are on the crystal's structure and ground state.", "r²SCAN can give a metal moments that are too large, or that the real one lacks, and can choose the wrong order."], "caution": "Some of these results are doubtful; see the notes after them.", "values": {"sites": {"Mn": {"Vzz_1e21_V_per_m2": -0.8, "asymmetry": 0.0, "Vzz_axis": "along c", "isotope": "55Mn", "quadrupole_coupling_size_MHz": 6.35, "highest_NQR_line_MHz": 1.9}, "Ni1": {"Vzz_1e21_V_per_m2": -0.32, "asymmetry": 0.0, "isotope": "61Ni", "quadrupole_coupling_size_MHz": 1.27, "highest_NQR_line_MHz": 0.634}, "Ni2": {"Vzz_1e21_V_per_m2": 0.75, "asymmetry": 0.76, "isotope": "61Ni", "quadrupole_coupling_size_MHz": 2.94, "highest_NQR_line_MHz": 1.61}, "Si": {"Vzz_1e21_V_per_m2": 0.64, "asymmetry": 0.0}}}, "structure": {"cell": {"a": 3.584, "c": 6.297}, "sites": [["Mn", "1a", 0, 0, 0], ["Ni", "1c", 0.5, 0.5, 0], ["Ni", "4i", 0, 0.5, 0.2824], ["Si", "1d", 0.5, 0.5, 0.5]], "relaxed_in": "r²SCAN", "starting_structure": "a calculated one from the Alexandria database"}, "ground_state": {"method": "r²SCAN", "program": "our DFT code", "energy_above_hull_meV_per_atom": 119, "magnetic_order": "ferromagnetic"}, "notes_on_the_results": {"notes": ["By Löwdin's projections, Mn's d orbitals hold 5.65 electrons, and dxy + dx²−y² − (dxz + dyz)/2 − dz² is −0.03, with z along the axis of Vzz. These counts move charge from anions to cations, so they compare only between sites with like neighbours, and to about 0.03 electron. A positive imbalance makes Vzz more positive, but uneven p orbitals, which aren't counted, often outweigh it.", "The gradient at Ni1 and Ni2 is less sure than the known error says. In our repeats of gradients over 0.3 × 10²¹ V/m² that passed our other checks, our DFT code's and VASP's sizes differed by over a quarter at 17 of 48 sites of Ni and 12 of 44 of Ir, against 4% of all others.", "At Ni1, Ni2 and Si, a coarser mesh of k-points may change the gradient by up to a quarter, or by 0.04 × 10²¹ V/m² where it is small."]}, "run_times": {"this_property": ["Our DFT code, r²SCAN single point with electric field gradients, 2 runs (7 atoms, spin-polarised): 36 s (4,608 k-points) and 40 s (2,250 k-points) on 16 vCPUs.", "Our DFT code, r²SCAN single point (7 atoms, 1,152 k-points, spin-polarised): 76 s on 4 vCPUs (Intel Xeon).", "Together these used 25 vCPU-minutes."]}}